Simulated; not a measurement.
{"formula": "Y4CSe", "space_group": "C2/c", "property": "orbital make-up of the electronic states", "method": {"name": "r²SCAN, with Löwdin's projections of the states", "program": "our DFT code", "known_error": "In our tests on 61 crystals, our DFT code and VASP agreed within 0.05 eV on a centre and 1 point on a share nine times in ten, but another choice of orbitals often changes a share by 10 to 60% of itself, and typically moves a centre by 0.1 eV, or by 0.3 for an early metal's d and 0.7 for a metal's p."}, "notes": ["Our DFT code projects the states on free atoms' orbitals, made orthogonal by Löwdin's method, and our own script averages over energy, so counts and shares are approximate.", "A shell's centre is the mean energy of the middle 80% of its filled states, over all its element's atoms, and its marks are the means around their 10% and 90% points. Its count includes its share of the bonds, so a formally empty shell has one too.", "Energies are from the Fermi level, and states are counted down to −17 eV. A shell may have gaps between its marks, so its centre is a mean and needn't be a level. Weight in a distant band can pull a mark far out, and the centre too.", "Densities of states are of both spins, and are converged to about 5%, except beside narrow peaks and in dips. Those at the Fermi level are averaged over about 0.1 eV, so beside a steep edge they take in its tail.", "The rest of the states lies in shells that aren't named, such as most elements' outer s, or in no orbital, as between the atoms. Most metals' empty p shells aren't projected on, so their neighbours' counts and shares take in part of that weight.", "The d shell of Y is wide enough to take in part of the neighbours' states, so its weight in the filled states and at the Fermi level can be too high.", "These states are calculated without spin–orbit coupling, which would split Se 4p."], "caution": "The crystal's structure or ground state is in some doubt; see the notes after the results.", "structure": {"cell": {"a": 7.738, "b": 14.916, "c": 6.488, "beta": 124.35}, "sites": [["Y", "8f", 0.2079, 0.1853, 0.2365], ["Y", "8f", 0.2139, 0.0585, 0.7119], ["C", "4e", 0, 0.0633, 0.25], ["Se", "4e", 0, 0.5709, 0.25]], "relaxed_in": "r²SCAN", "starting_structure": "a calculated one from the Alexandria database"}, "values": {"filled_shells": {"Y 4d": {"electrons_per_atom": 2.0, "centre_eV": -1.91, "lower_mark_eV": null, "upper_mark_eV": -0.3}, "C 2p": {"electrons_per_atom": 3.4, "centre_eV": -2.33, "lower_mark_eV": -2.9, "upper_mark_eV": -1.5}, "Se 4p": {"electrons_per_atom": 4.6, "centre_eV": -4.77, "lower_mark_eV": -5.3, "upper_mark_eV": -3.3}}, "states_at_the_fermi_level_per_eV_per_atom": 0.55, "mean_states_per_eV_per_atom_in_ranges_from_the_fermi_level": {"−1.5 to 0 eV": 0.61, "−0.3 to 0 eV": 0.43, "0 to 0.3 eV": 0.65, "0 to 1.5 eV": 0.71}, "shares_at_the_fermi_level_percent": {"Y 4d": 88, "C 2p": 2, "Se 4p": 1, "the rest": 8}, "states_at_the_fermi_level_per_eV_per_atom_of_its_element": {"Y 4d": 0.72, "C 2p": 0.081, "Se 4p": 0.039}}, "ground_state": {"method": "r²SCAN", "program": "our DFT code", "energy_above_hull_meV_per_atom": 76, "magnetic_order": "antiferromagnetic", "kind_of_order_is_decided_in_this_method": false}, "notes_on_the_results": {"notes": ["Part of Y 4d lies far down, among the s bands, which pull its lower mark down to −6.9 eV, so that isn't given as a value.", "Within 1.5 eV of the Fermi level the density of states, per eV and atom and averaged over about 0.1 eV, is highest (0.99) at −0.75 eV. It stays above half of that from −0.97 to −0.23 eV. Within 1.5 eV of the Fermi level it is lowest (0.34) at −1.30 eV.", "The remaining notes are on the crystal's structure and ground state.", "The magnetic order is undecided, since the lowest states are too close to rank with confidence. Only some starts reach its moments, and DFT often gives such a metal moments that the real one lacks, so this one's may not be real."]}, "run_times": {"this_property": ["Our DFT code, r²SCAN single point with density of states, 2 runs (12 atoms, 6×6×6 k-mesh, 12×12×12 k-mesh for the density of states, spin-polarised): 7.0 to 9.5 min each on 16 vCPUs."]}}